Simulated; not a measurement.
{"material": "amorphous Zn₀.₆Sc₀.₄O₁.₂ on SiGe₃", "family": "amorphous insulators on silicon, germanium and other cubic channels", "design": {"channel": "SiGe3", "host": "Zn", "guest": "Sc", "share": 0.4, "nitrogen": 0}, "what": "one periodic stack of amorphous Zn₀.₆Sc₀.₄O₁.₂ and SiGe₃(001), with two interfaces", "formula": "Sc26Zn39Ge64O94Si24", "method": "A stack is periodic, with two abrupt interfaces on SiGe₃(001), and has no native oxide, interlayer, hydrogen or fixed charge. The insulator has just enough extra anions to take the electrons of the faces' cut bonds. The channel is an unstrained, ordered cell of eight atoms, and not a random alloy. The insulator was melted and quenched between the faces by the learned potential PET-MAD, with every mass set to 25 u, under restraints that keep the channel whole, its back bonds free of anions, the anions apart and the film unpolarised. Then r²SCAN relaxed it for up to about eight steps at one k-point, with the channel's inner planes held, and lined up the two sides by the potentials at their atoms. The insulator's edges are medians over 6 cells of the glass alone, which PET-MAD quenched and r²SCAN relaxed. They are from PBE0 with 1/ε∞ of exact exchange, in one snapshot of PET-MAD's zero-point and 300 K vibrations. The channel's edges are HSE06's at r²SCAN's lattice, with the valence edge raised as spin–orbit coupling raises r²SCAN's. The code is our DFT code, but for the channel's lattice and spin–orbit shift and the glass's ε∞, which are VASP's.", "check_against_measurements": {"summary": "This method failed its check, against internal photoemission from one group on 12 channels and photoemission from seven groups on silicon. Between channels, a change in the insulator's conduction edge over the channel's valence edge was 0.68 eV off (root mean square), where 0.5 was allowed and predicting no change gives 0.70. A change of insulator was 0.69 eV off for electrons, against 0.64, and 0.87 for holes, against 0.92. Without silica, both were about twice as far off as predicting no change. Against internal photoemission, the conduction edges of insulators other than silica lay 0.5 eV too low on silicon, on average, and 0.5 eV too high on germanium. Barriers for holes were 0.7 eV too high on average, and Al₂O₃'s and HfO₂'s on silicon 0.9 to 2.3 eV too high. Nine of the alloy channels weren't compared, SiGe among them. The channel's gap, which the barrier for electrons subtracts, is unchecked, as are the density, the permittivity and the bonds.", "properties": {}}, "caveats": ["The potential feels no long-range field, and it sets where the ions near the interface end up, and so the interface's dipole. Melting eight pairs again in r²SCAN moved their mean barriers by up to 0.7 eV, and the standard errors leave that out.", "A stack has a gap if r²SCAN gives it over 0.3 eV at its one k-point. The others are averaged in, and the mean is unsound if they are the majority.", "By our own rule, a cell is partly crystallised if its cations' strongest Bragg peak is over half a perfect crystal's. Glassy ones have 0.15 to 0.4 of it, and some lie between.", "The hybrid's gaps of these glasses can miss those of real films by about 2 eV either way. Silica's is 9.9 eV against a measured 8.9 (Afanas'ev and Stesmans, 2000)."], "this_stack": {"electron_barrier_ev": 0.997, "hole_barrier_ev": 2.564, "r2scan_gap_at_one_k_point_ev": 1.214}, "mean_of_all_stacks": {"electron_barrier_ev": 1.097, "hole_barrier_ev": 2.464, "percent_with_a_gap": 100.0}, "partly_crystallised": false, "strongest_bragg_peak_of_the_cations": 0.228, "mean_atom_of_the_channel_faces": {"bonds_to_insulator_anions": 2.062, "bonds_to_insulator_cations": 0.0, "bonds_along_the_face": 0.0, "share_with_under_four_bonds": 0.0}, "largest_force_left_ev_angstrom": 0.093, "quench_ps": 15.0, "structure_from_learned_potential": {"lattice_angstrom": [[11.229, 0.0, 0.0], [0.0, 11.229, 0.0], [0.0, 0.0, 32.259]], "sites_fractional": [["Ge", 0.9669, 0.9758, 0.4423], ["Ge", 0.2644, 0.2724, 0.436], ["Ge", 0.0316, 0.5163, 0.4436], ["Ge", 0.2498, 0.7333, 0.4332], ["Ge", 0.5165, 0.0127, 0.4276], ["Ge", 0.7319, 0.2293, 0.4325], ["Ge", 0.4951, 0.4698, 0.4349], ["Ge", 0.7448, 0.7685, 0.4358], ["Ge", 0.3652, 0.1256, 0.3914], ["Ge", 0.3835, 0.6156, 0.3908], ["Ge", 0.8768, 0.1167, 0.3923], ["Ge", 0.8691, 0.6164, 0.3992], ["Si", 0.1286, 0.3831, 0.3925], ["Si", 0.1243, 0.8794, 0.3971], ["Si", 0.6272, 0.3688, 0.3887], ["Si", 0.6316, 0.8797, 0.3858], ["Si", 0.2436, 0.9963, 0.3502], ["Si", 0.2504, 0.4997, 0.3482], ["Si", 0.7536, 0.0025, 0.3463], ["Si", 0.7516, 0.498, 0.3502], ["Ge", 0.0025, 0.253, 0.3508], ["Ge", 0.9983, 0.7485, 0.353], ["Ge", 0.4969, 0.2476, 0.3478], ["Ge", 0.5018, 0.7503, 0.3481], ["Ge", 0.1264, 0.1236, 0.3046], ["Ge", 0.3736, 0.3764, 0.3046], ["Ge", 0.1264, 0.6236, 0.3046], ["Ge", 0.3736, 0.8764, 0.3046], ["Ge", 0.6264, 0.1236, 0.3046], ["Ge", 0.8736, 0.3764, 0.3046], ["Ge", 0.6264, 0.6236, 0.3046], ["Ge", 0.8736, 0.8764, 0.3046], ["Ge", 0.0014, 0.9986, 0.2601], ["Ge", 0.2486, 0.2514, 0.2601], ["Ge", 0.0014, 0.4986, 0.2601], ["Ge", 0.2486, 0.7514, 0.2601], ["Ge", 0.5014, 0.9986, 0.2601], ["Ge", 0.7486, 0.2514, 0.2601], ["Ge", 0.5014, 0.4986, 0.2601], ["Ge", 0.7486, 0.7514, 0.2601], ["Ge", 0.3736, 0.1236, 0.2166], ["Ge", 0.3736, 0.6236, 0.2166], ["Ge", 0.8736, 0.1236, 0.2166], ["Ge", 0.8736, 0.6236, 0.2166], ["Si", 0.1264, 0.3764, 0.2166], ["Si", 0.1264, 0.8764, 0.2166], ["Si", 0.6264, 0.3764, 0.2166], ["Si", 0.6264, 0.8764, 0.2166], ["Si", 0.2486, 0.9986, 0.174], ["Si", 0.2486, 0.4986, 0.174], ["Si", 0.7486, 0.9986, 0.174], ["Si", 0.7486, 0.4986, 0.174], ["Ge", 0.0014, 0.2514, 0.174], ["Ge", 0.0014, 0.7514, 0.174], ["Ge", 0.5014, 0.2514, 0.174], ["Ge", 0.5014, 0.7514, 0.174], ["Ge", 0.1264, 0.1236, 0.1305], ["Ge", 0.3736, 0.3764, 0.1305], ["Ge", 0.1264, 0.6236, 0.1305], ["Ge", 0.3736, 0.8764, 0.1305], ["Ge", 0.6264, 0.1236, 0.1305], ["Ge", 0.8736, 0.3764, 0.1305], ["Ge", 0.6264, 0.6236, 0.1305], ["Ge", 0.8736, 0.8764, 0.1305], ["Ge", 0.0029, 0.9989, 0.0848], ["Ge", 0.2496, 0.2564, 0.084], ["Ge", 0.9992, 0.5011, 0.0834], ["Ge", 0.2461, 0.7553, 0.0839], ["Ge", 0.5035, 0.9989, 0.0856], ["Ge", 0.7596, 0.2473, 0.0866], ["Ge", 0.4963, 0.4998, 0.086], ["Ge", 0.7515, 0.7563, 0.084], ["Ge", 0.3804, 0.1258, 0.0427], ["Ge", 0.3636, 0.6199, 0.0411], ["Ge", 0.868, 0.1089, 0.0399], ["Ge", 0.8754, 0.6334, 0.0384], ["Si", 0.1281, 0.3839, 0.0385], ["Si", 0.1335, 0.8891, 0.038], ["Si", 0.6358, 0.3807, 0.0481], ["Si", 0.6361, 0.8904, 0.0401], ["Si", 0.2524, 0.0248, 0.9959], ["Si", 0.2157, 0.5346, 0.994], ["Si", 0.7047, 0.0082, 0.9812], ["Si", 0.7237, 0.5214, 0.0036], ["Ge", 0.0246, 0.2247, 0.0006], ["Ge", 0.0141, 0.7563, 0.9923], ["Ge", 0.5353, 0.2377, 0.0057], ["Ge", 0.5131, 0.7409, 0.0068], ["O", 0.0768, 0.8517, 0.6426], ["O", 0.8314, 0.3357, 0.7997], ["O", 0.073, 0.7088, 0.549], ["Zn", 0.4724, 0.5079, 0.5366], ["O", 0.7827, 0.5264, 0.5396], ["O", 0.6546, 0.568, 0.6447], ["O", 0.3597, 0.8177, 0.5632], ["Zn", 0.216, 0.6603, 0.5197], ["O", 0.3305, 0.4067, 0.7695], ["Zn", 0.3913, 0.3973, 0.9272], ["O", 0.7885, 0.2851, 0.4803], ["O", 0.5505, 0.6595, 0.552], ["O", 0.425, 0.8195, 0.8713], ["Zn", 0.5147, 0.5199, 0.68], ["Zn", 0.2754, 0.6281, 0.6746], ["Sc", 0.6811, 0.076, 0.8868], ["O", 0.3076, 0.1604, 0.8148], ["O", 0.7639, 0.464, 0.959], ["Sc", 0.6796, 0.2953, 0.7042], ["O", 0.481, 0.9515, 0.475], ["O", 0.9757, 0.5821, 0.6905], ["Sc", 0.1464, 0.4768, 0.8904], ["Zn", 0.8137, 0.8561, 0.9244], ["Sc", 0.0065, 0.3243, 0.7937], ["Zn", 0.9279, 0.929, 0.6493], ["Zn", 0.8584, 0.7914, 0.7787], ["O", 0.2667, 0.3245, 0.8934], ["Zn", 0.9397, 0.0988, 0.9209], ["Zn", 0.5803, 0.6463, 0.9283], ["O", 0.2051, 0.9673, 0.7388], ["O", 0.7456, 0.0941, 0.5449], ["Zn", 0.955, 0.4087, 0.6965], ["O", 0.504, 0.3065, 0.9576], ["O", 0.4824, 0.006, 0.7813], ["Sc", 0.5279, 0.4908, 0.845], ["O", 0.7216, 0.3089, 0.6432], ["O", 0.2327, 0.4204, 0.6663], ["Zn", 0.043, 0.6306, 0.743], ["Zn", 0.5321, 0.6859, 0.6122], ["Zn", 0.7174, 0.6865, 0.5317], ["O", 0.6443, 0.8064, 0.8068], ["O", 0.0661, 0.3428, 0.7373], ["Sc", 0.1932, 0.1128, 0.5688], ["Zn", 0.447, 0.3131, 0.745], ["O", 0.5373, 0.4926, 0.9069], ["Zn", 0.4856, 0.864, 0.815], ["Zn", 0.691, 0.8796, 0.6682], ["O", 0.8539, 0.9892, 0.8811], ["Zn", 0.7214, 0.9048, 0.5819], ["Zn", 0.9822, 0.5848, 0.8394], ["O", 0.8262, 0.2998, 0.5717], ["Zn", 0.9819, 0.8748, 0.5403], ["O", 0.5049, 0.0598, 0.8774], ["Sc", 0.0191, 0.9836, 0.7515], ["O", 0.1207, 0.3931, 0.8347], ["Zn", 0.1701, 0.2671, 0.6587], ["O", 0.1197, 0.952, 0.5618], ["O", 0.0965, 0.0858, 0.8911], ["O", 0.8399, 0.7756, 0.6622], ["Zn", 0.8438, 0.5685, 0.9196], ["O", 0.872, 0.8519, 0.453], ["O", 0.3106, 0.9182, 0.6358], ["Zn", 0.4438, 0.2449, 0.5724], ["Zn", 0.2817, 0.334, 0.825], ["O", 0.7268, 0.243, 0.8945], ["Zn", 0.3763, 0.5896, 0.7696], ["O", 0.1386, 0.6333, 0.4544], ["Zn", 0.7236, 0.7118, 0.8465], ["O", 0.1168, 0.6354, 0.9839], ["Zn", 0.168, 0.2115, 0.9226], ["Sc", 0.1934, 0.0007, 0.6715], ["Sc", 0.6727, 0.0408, 0.7561], ["O", 0.9657, 0.5292, 0.7845], ["O", 0.6209, 0.621, 0.9909], ["Zn", 0.8968, 0.1565, 0.6778], ["O", 0.6928, 0.1028, 0.823], ["O", 0.6243, 0.1196, 0.4522], ["O", 0.6536, 0.7471, 0.4789], ["O", 0.9868, 0.2873, 0.6557], ["O", 0.369, 0.5629, 0.8357], ["O", 0.4795, 0.7669, 0.9534], ["O", 0.5702, 0.3706, 0.5616], ["Sc", 0.2047, 0.8213, 0.5951], ["O", 0.0338, 0.7997, 0.757], ["Sc", 0.2955, 0.7276, 0.846], ["O", 0.38, 0.3722, 0.4516], ["O", 0.5737, 0.2085, 0.7546], ["O", 0.8346, 0.8014, 0.5554], ["O", 0.7373, 0.7024, 0.9079], ["O", 0.765, 0.1431, 0.7135], ["O", 0.5161, 0.6035, 0.7341], ["Sc", 0.4759, 0.8018, 0.5155], ["O", 0.9056, 0.7466, 0.8394], ["O", 0.0258, 0.1182, 0.8011], ["O", 0.5347, 0.137, 0.6181], ["Sc", 0.0027, 0.6813, 0.6397], ["O", 0.1622, 0.1348, 0.9818], ["O", 0.1775, 0.6482, 0.6249], ["O", 0.638, 0.9552, 0.938], ["O", 0.0532, 0.2252, 0.5497], ["O", 0.3191, 0.1449, 0.6974], ["O", 0.2018, 0.2438, 0.4839], ["O", 0.405, 0.5837, 0.6371], ["O", 0.6529, 0.1433, 0.9848], ["Zn", 0.6103, 0.7435, 0.7495], ["O", 0.3495, 0.764, 0.7883], ["Sc", 0.8885, 0.1839, 0.5237], ["O", 0.8878, 0.5586, 0.6125], ["O", 0.9962, 0.2481, 0.9466], ["Zn", 0.3512, 0.0597, 0.7486], ["Sc", 0.4564, 0.9247, 0.9192], ["Zn", 0.4457, 0.1952, 0.6634], ["Sc", 0.2581, 0.4848, 0.6055], ["Sc", 0.171, 0.3655, 0.5291], ["O", 0.1633, 0.1246, 0.6294], ["Zn", 0.2115, 0.804, 0.7578], ["Zn", 0.6509, 0.3568, 0.9285], ["O", 0.5329, 0.3203, 0.8337], ["Zn", 0.6904, 0.3985, 0.5135], ["O", 0.0069, 0.032, 0.6938], ["O", 0.3692, 0.0907, 0.5603], ["O", 0.565, 0.4923, 0.4827], ["Zn", 0.8684, 0.0493, 0.8238], ["O", 0.0274, 0.4681, 0.4963], ["Sc", 0.1664, 0.0625, 0.8371], ["O", 0.7833, 0.4399, 0.7167], ["O", 0.3216, 0.7493, 0.4816], ["O", 0.2227, 0.6224, 0.7309], ["Zn", 0.2114, 0.4276, 0.7264], ["Sc", 0.7343, 0.4516, 0.6012], ["O", 0.5058, 0.3466, 0.6887], ["O", 0.8422, 0.9955, 0.9643], ["O", 0.9781, 0.7879, 0.9378], ["O", 0.7952, 0.0228, 0.6292], ["O", 0.085, 0.4545, 0.5782], ["Sc", 0.9609, 0.5633, 0.5524], ["O", 0.1654, 0.8833, 0.8415], ["O", 0.3225, 0.9764, 0.956], ["Sc", 0.0387, 0.8074, 0.8758], ["O", 0.7777, 0.6694, 0.7459], ["Sc", 0.7118, 0.1704, 0.6036], ["O", 0.6876, 0.5484, 0.8265], ["Sc", 0.4915, 0.1449, 0.8218], ["Zn", 0.7093, 0.2839, 0.8348], ["Zn", 0.9846, 0.3201, 0.5973], ["O", 0.6341, 0.8979, 0.7219], ["Sc", 0.7887, 0.5032, 0.7768], ["O", 0.5742, 0.923, 0.5483], ["Sc", 0.7886, 0.6158, 0.6849], ["O", 0.2568, 0.4928, 0.9481], ["O", 0.5878, 0.8474, 0.6233], ["Zn", 0.6165, 0.0422, 0.5094], ["O", 0.8464, 0.9629, 0.7723], ["O", 0.2974, 0.5192, 0.5402], ["Sc", 0.4479, 0.959, 0.595], ["O", 0.1389, 0.6565, 0.8696], ["O", 0.9652, 0.0365, 0.4924], ["O", 0.9703, 0.5017, 0.8922], ["O", 0.2814, 0.314, 0.5792]]}, "structure_after_r2scan": {"lattice_angstrom": [[11.229, 0.0, 0.0], [0.0, 11.229, 0.0], [0.0, 0.0, 32.259]], "sites_fractional": [["Ge", 0.9638, 0.9769, 0.4397], ["Ge", 0.2627, 0.2687, 0.4354], ["Ge", 0.0277, 0.5123, 0.4418], ["Ge", 0.2432, 0.7312, 0.4324], ["Ge", 0.5145, 0.0088, 0.4273], ["Ge", 0.7262, 0.2255, 0.4314], ["Ge", 0.4892, 0.4684, 0.4335], ["Ge", 0.7477, 0.7699, 0.4364], ["Ge", 0.3648, 0.1225, 0.3917], ["Ge", 0.3799, 0.6164, 0.3909], ["Ge", 0.8718, 0.1158, 0.3909], ["Ge", 0.866, 0.6161, 0.3995], ["Si", 0.1281, 0.3796, 0.3922], ["Si", 0.1223, 0.8792, 0.3968], ["Si", 0.6242, 0.3682, 0.3887], ["Si", 0.6317, 0.8778, 0.3864], ["Si", 0.243, 0.9954, 0.3496], ["Si", 0.2495, 0.4983, 0.3478], ["Si", 0.7506, 0.0006, 0.3455], ["Si", 0.7503, 0.4969, 0.3498], ["Ge", 0.0009, 0.2516, 0.3499], ["Ge", 0.9972, 0.7473, 0.3528], ["Ge", 0.4957, 0.2459, 0.3475], ["Ge", 0.5011, 0.7495, 0.3479], ["Ge", 0.1264, 0.1236, 0.3046], ["Ge", 0.3736, 0.3764, 0.3046], ["Ge", 0.1264, 0.6236, 0.3046], ["Ge", 0.3736, 0.8764, 0.3046], ["Ge", 0.6264, 0.1236, 0.3046], ["Ge", 0.8736, 0.3764, 0.3046], ["Ge", 0.6264, 0.6236, 0.3046], ["Ge", 0.8736, 0.8764, 0.3046], ["Ge", 0.0014, 0.9986, 0.2601], ["Ge", 0.2486, 0.2514, 0.2601], ["Ge", 0.0014, 0.4986, 0.2601], ["Ge", 0.2486, 0.7514, 0.2601], ["Ge", 0.5014, 0.9986, 0.2601], ["Ge", 0.7486, 0.2514, 0.2601], ["Ge", 0.5014, 0.4986, 0.2601], ["Ge", 0.7486, 0.7514, 0.2601], ["Ge", 0.3736, 0.1236, 0.2166], ["Ge", 0.3736, 0.6236, 0.2166], ["Ge", 0.8736, 0.1236, 0.2166], ["Ge", 0.8736, 0.6236, 0.2166], ["Si", 0.1264, 0.3764, 0.2166], ["Si", 0.1264, 0.8764, 0.2166], ["Si", 0.6264, 0.3764, 0.2166], ["Si", 0.6264, 0.8764, 0.2166], ["Si", 0.2486, 0.9986, 0.174], ["Si", 0.2486, 0.4986, 0.174], ["Si", 0.7486, 0.9986, 0.174], ["Si", 0.7486, 0.4986, 0.174], ["Ge", 0.0014, 0.2514, 0.174], ["Ge", 0.0014, 0.7514, 0.174], ["Ge", 0.5014, 0.2514, 0.174], ["Ge", 0.5014, 0.7514, 0.174], ["Ge", 0.1264, 0.1236, 0.1305], ["Ge", 0.3736, 0.3764, 0.1305], ["Ge", 0.1264, 0.6236, 0.1305], ["Ge", 0.3736, 0.8764, 0.1305], ["Ge", 0.6264, 0.1236, 0.1305], ["Ge", 0.8736, 0.3764, 0.1305], ["Ge", 0.6264, 0.6236, 0.1305], ["Ge", 0.8736, 0.8764, 0.1305], ["Ge", 0.0017, 0.9997, 0.0851], ["Ge", 0.2483, 0.2551, 0.0846], ["Ge", 0.9986, 0.5001, 0.0838], ["Ge", 0.245, 0.7532, 0.0843], ["Ge", 0.5029, 0.9978, 0.0862], ["Ge", 0.7596, 0.2461, 0.0867], ["Ge", 0.4959, 0.4991, 0.0866], ["Ge", 0.7499, 0.7551, 0.0842], ["Ge", 0.3753, 0.1211, 0.0433], ["Ge", 0.3594, 0.6141, 0.0414], ["Ge", 0.8597, 0.1014, 0.0401], ["Ge", 0.8694, 0.6271, 0.0384], ["Si", 0.1225, 0.3775, 0.0386], ["Si", 0.1282, 0.8843, 0.0384], ["Si", 0.6306, 0.3749, 0.0484], ["Si", 0.6303, 0.8851, 0.0401], ["Si", 0.2459, 0.0196, 0.9968], ["Si", 0.2103, 0.5279, 0.9954], ["Si", 0.697, 0.0028, 0.9822], ["Si", 0.7164, 0.515, 0.0038], ["Ge", 0.0163, 0.2174, 0.0014], ["Ge", 0.0084, 0.7484, 0.9934], ["Ge", 0.5284, 0.233, 0.006], ["Ge", 0.5078, 0.7346, 0.0076], ["O", 0.0621, 0.8385, 0.64], ["O", 0.8212, 0.3224, 0.7995], ["O", 0.0615, 0.6909, 0.5495], ["Zn", 0.4595, 0.4992, 0.5349], ["O", 0.7706, 0.5133, 0.5387], ["O", 0.6412, 0.5538, 0.6441], ["O", 0.3495, 0.8083, 0.5625], ["Zn", 0.202, 0.6473, 0.5161], ["O", 0.3138, 0.3901, 0.7677], ["Zn", 0.3805, 0.3884, 0.928], ["O", 0.7793, 0.2815, 0.4799], ["O", 0.5393, 0.6509, 0.5514], ["O", 0.4163, 0.8009, 0.8719], ["Zn", 0.5019, 0.5055, 0.6792], ["Zn", 0.2643, 0.6169, 0.674], ["Sc", 0.6683, 0.065, 0.8865], ["O", 0.2939, 0.1534, 0.8184], ["O", 0.7542, 0.457, 0.959], ["Sc", 0.665, 0.2812, 0.7032], ["O", 0.4799, 0.9467, 0.4751], ["O", 0.9616, 0.5669, 0.6894], ["Sc", 0.1329, 0.4625, 0.892], ["Zn", 0.8047, 0.8471, 0.9242], ["Sc", 0.996, 0.3076, 0.7937], ["Zn", 0.9134, 0.9134, 0.6488], ["Zn", 0.8478, 0.776, 0.7785], ["O", 0.2542, 0.3156, 0.895], ["Zn", 0.9294, 0.0872, 0.9214], ["Zn", 0.5676, 0.6382, 0.9282], ["O", 0.1951, 0.9487, 0.7363], ["O", 0.7398, 0.0815, 0.5439], ["Zn", 0.9404, 0.3923, 0.6956], ["O", 0.495, 0.2978, 0.9574], ["O", 0.4662, 0.9899, 0.7816], ["Sc", 0.5182, 0.477, 0.8449], ["O", 0.7067, 0.2945, 0.6425], ["O", 0.2172, 0.4037, 0.6646], ["Zn", 0.0296, 0.6167, 0.7416], ["Zn", 0.5214, 0.6724, 0.6118], ["Zn", 0.7061, 0.6724, 0.5304], ["O", 0.632, 0.7917, 0.8066], ["O", 0.0512, 0.3278, 0.7369], ["Sc", 0.1774, 0.097, 0.5653], ["Zn", 0.4261, 0.2914, 0.7428], ["O", 0.5265, 0.4839, 0.9068], ["Zn", 0.4739, 0.8498, 0.816], ["Zn", 0.6782, 0.8702, 0.6683], ["O", 0.8404, 0.9789, 0.8809], ["Zn", 0.7069, 0.8887, 0.5823], ["Zn", 0.974, 0.5673, 0.8389], ["O", 0.8144, 0.2892, 0.5718], ["Zn", 0.971, 0.8493, 0.5431], ["O", 0.4938, 0.0425, 0.8756], ["Sc", 0.0089, 0.9691, 0.751], ["O", 0.106, 0.3807, 0.8358], ["Zn", 0.1555, 0.2515, 0.655], ["O", 0.1074, 0.9344, 0.5592], ["O", 0.0848, 0.0736, 0.892], ["O", 0.8269, 0.7614, 0.662], ["Zn", 0.8328, 0.5635, 0.9196], ["O", 0.8752, 0.8513, 0.4552], ["O", 0.2971, 0.9004, 0.6355], ["Zn", 0.431, 0.2325, 0.5699], ["Zn", 0.2686, 0.3272, 0.825], ["O", 0.7131, 0.232, 0.8941], ["Zn", 0.3634, 0.5713, 0.7689], ["O", 0.1308, 0.6318, 0.4546], ["Zn", 0.7145, 0.6992, 0.8463], ["O", 0.1135, 0.6307, 0.9854], ["Zn", 0.1576, 0.1996, 0.9231], ["Sc", 0.1772, 0.9844, 0.6692], ["Sc", 0.6601, 0.0263, 0.7562], ["O", 0.9553, 0.5162, 0.7839], ["O", 0.6154, 0.6155, 0.9911], ["Zn", 0.8806, 0.1395, 0.6766], ["O", 0.6813, 0.0889, 0.822], ["O", 0.62, 0.1162, 0.4519], ["O", 0.6531, 0.7455, 0.4789], ["O", 0.9725, 0.2706, 0.655], ["O", 0.3564, 0.5425, 0.8342], ["O", 0.4703, 0.7589, 0.9544], ["O", 0.5571, 0.3595, 0.5595], ["Sc", 0.1945, 0.8047, 0.5939], ["O", 0.0229, 0.7851, 0.7572], ["Sc", 0.2858, 0.7106, 0.8458], ["O", 0.3752, 0.3714, 0.4512], ["O", 0.5552, 0.1911, 0.7547], ["O", 0.8217, 0.7857, 0.5572], ["O", 0.7255, 0.696, 0.9082], ["O", 0.7504, 0.1299, 0.7138], ["O", 0.5036, 0.5878, 0.7338], ["Sc", 0.4667, 0.7944, 0.5153], ["O", 0.8963, 0.7304, 0.8395], ["O", 0.0156, 0.1013, 0.8013], ["O", 0.5233, 0.1241, 0.6163], ["Sc", 0.9889, 0.6655, 0.6378], ["O", 0.1556, 0.1297, 0.9832], ["O", 0.1648, 0.6356, 0.6253], ["O", 0.624, 0.9523, 0.9394], ["O", 0.0431, 0.2162, 0.5487], ["O", 0.3099, 0.1271, 0.6953], ["O", 0.2031, 0.2369, 0.4838], ["O", 0.3921, 0.5715, 0.6369], ["O", 0.6458, 0.1381, 0.9861], ["Zn", 0.5976, 0.7278, 0.7496], ["O", 0.3379, 0.7474, 0.7882], ["Sc", 0.8784, 0.1774, 0.5216], ["O", 0.8743, 0.5431, 0.6117], ["O", 0.9875, 0.2375, 0.9471], ["Zn", 0.3476, 0.0324, 0.7431], ["Sc", 0.4464, 0.9138, 0.9194], ["Zn", 0.4323, 0.1857, 0.6605], ["Sc", 0.2453, 0.473, 0.6045], ["Sc", 0.1622, 0.355, 0.528], ["O", 0.1492, 0.108, 0.6268], ["Zn", 0.2014, 0.7864, 0.7566], ["Zn", 0.6419, 0.3483, 0.9283], ["O", 0.5238, 0.307, 0.8333], ["Zn", 0.675, 0.3896, 0.5112], ["O", 0.993, 0.0164, 0.6932], ["O", 0.3537, 0.0779, 0.5604], ["O", 0.556, 0.4916, 0.4822], ["Zn", 0.8561, 0.032, 0.8234], ["O", 0.0219, 0.4613, 0.4946], ["Sc", 0.1564, 0.0493, 0.8382], ["O", 0.7698, 0.4249, 0.7164], ["O", 0.3134, 0.7435, 0.4814], ["O", 0.21, 0.6091, 0.7298], ["Zn", 0.1962, 0.4113, 0.7243], ["Sc", 0.722, 0.438, 0.5999], ["O", 0.491, 0.3321, 0.6881], ["O", 0.8322, 0.9841, 0.9632], ["O", 0.9691, 0.7748, 0.9386], ["O", 0.7797, 0.0103, 0.6303], ["O", 0.073, 0.442, 0.5778], ["Sc", 0.9491, 0.5462, 0.5504], ["O", 0.1564, 0.8686, 0.8431], ["O", 0.3145, 0.9717, 0.9565], ["Sc", 0.0302, 0.7895, 0.8762], ["O", 0.7658, 0.655, 0.7455], ["Sc", 0.7001, 0.1575, 0.6017], ["O", 0.6781, 0.5355, 0.8265], ["Sc", 0.4762, 0.1332, 0.8206], ["Zn", 0.6988, 0.2687, 0.8339], ["Zn", 0.9728, 0.3069, 0.5968], ["O", 0.6203, 0.8834, 0.7222], ["Sc", 0.7788, 0.4893, 0.7764], ["O", 0.5626, 0.9154, 0.5493], ["Sc", 0.7757, 0.6016, 0.6841], ["O", 0.2491, 0.486, 0.9492], ["O", 0.5739, 0.8344, 0.6239], ["Zn", 0.6122, 0.0294, 0.5086], ["O", 0.8356, 0.9475, 0.7717], ["O", 0.2847, 0.5105, 0.5396], ["Sc", 0.4346, 0.9475, 0.5952], ["O", 0.1308, 0.6399, 0.8699], ["O", 0.9624, 0.0546, 0.4863], ["O", 0.9581, 0.4921, 0.8931], ["O", 0.2707, 0.304, 0.5785]]}, "definitions": "The barrier for holes is the channel's valence edge less the insulator's, and that for electrons is the insulator's conduction edge less the channel's. By our own rule, the glass's valence edge passes over one filled level for every 20 anions, which in oxides usually puts it 0.2 to 0.7 eV under the highest, and with nitrogen can put it further. Its conduction edge passes over up to as many empty levels that are spread over fewer than ten atoms.", "run_times": ["r²SCAN and HSE06 on the channel's crystal in our DFT code (8 atoms): 227 s on 16 vCPUs (AMD EPYC).", "melt, quench and vibrations of the glass with PET-MAD, 6 runs (121 atoms): 1,532 to 2,779 s each on 4 vCPUs (AMD EPYC, Intel Xeon).", "r²SCAN relaxation of the glass in our DFT code, 6 runs (121 atoms): 198 to 556 s each on 16 vCPUs (AMD EPYC, Intel Xeon).", "levels of the glass in our DFT code, once with HSE06 and twice with dielectric-dependent PBE0, 6 runs (121 atoms): 420 to 1,261 s each on 16 vCPUs (AMD EPYC, Intel Xeon).", "melt and quench of the insulator on the channel with PET-MAD, 10 runs (247 atoms): 689 to 1,807 s each on 16 vCPUs (AMD EPYC, Intel Xeon).", "r²SCAN relaxation of the stack in our DFT code, 10 runs (247 atoms): 240 to 1,325 s each on 16 vCPUs (AMD EPYC, Intel Xeon)."]}